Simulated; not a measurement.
{"formula": "Co4Al3Si", "space_group": "P4/mmm", "property": "optical response and colour of a metal", "method": {"name": "r²SCAN", "program": "dft", "known_error": "In our tests on 21 metals, its reflectance near 633 nm missed the measured one by 4 percentage points in the median, but by 19 to 28 in copper, TiN and AuAl₂, and in an earlier test by 38 in VN."}, "notes": ["The spectrum is that of independent particles, without local fields or spin–orbit coupling. The free electrons' damping isn't calculated, but taken as 0.1 eV. The transitions between bands are smeared by 0.1 eV, and their lifetimes, which would smooth peaks and dips, are left out.", "A reflectance is a flat surface's at normal incidence, and the colour is that of its mirror reflection in daylight. They and ε are means over polarisations. The film is free-standing and has that mean ε, and the sunlight is AM1.5G. The sphere is far smaller than the wavelength, and a value for a range is a mean over photon energy.", "These are the figures of the magnetic order that is given, and can change much with that order. The plasma energy and colour can be far off if the moments are false.", "The lowest plasmon is taken as the first energy at which ε₁ rises through zero with an ε₂ under 2, or under 5 if that zero is sharp. The strongest peak of energy loss can lie far higher. Over 8 eV ε₁ often grazes zero, so the plasmon can be many eV wide, and another zero could have counted. Its energy hasn't been tested against measurement.", "The remaining notes are on the crystal's structure and ground state.", "r²SCAN puts the magnetic metals Cr, Fe and Co too low in energy beside many of their compounds, so one that has been made can seem unstable, most of all where that element is among its competing phases.", "r²SCAN can give a metal moments that are too large, or that the real one lacks, and can choose the wrong order."], "structure": {"cell": {"a": 2.798, "c": 11.334}, "sites": [["Co", "2g", 0, 0, 0.1271], ["Co", "2g", 0, 0, 0.3852], ["Al", "1c", 0.5, 0.5, 0], ["Al", "2h", 0.5, 0.5, 0.2524], ["Si", "1d", 0.5, 0.5, 0.5]], "relaxed_in": "r²SCAN", "starting_structure": "a calculated one from the Alexandria database"}, "values": {"unscreened_plasma_energy_of_free_electrons_eV": 4.63, "polarisation_of_plasmon_and_onset": "none, as they are those of the mean ε", "lowest_plasmon_eV": 21.0, "interband_onset_eV": null, "reflectance_percent": {"450 nm": 38, "550 nm": 43, "633 nm": 42, "650 nm": 42}, "permittivity_at_633_nm": {"ε1": 3.4, "ε2": 13}, "interband_ε2": {"0.5 eV": 29, "0.75 eV": 20, "1 eV": 16, "1.25 eV": 13, "1.5 eV": 13, "2 eV": 12, "3 eV": 11, "5 eV": 9.5}, "colour_CIELAB": {"L*": 71, "a*": -2, "b*": 4, "C*": 4}, "sunlight_absorbed_by_an_opaque_piece_percent": 49, "daylight_through_a_10_nm_film_percent": 34, "width_of_hyperbolic_range_eV": 0.0, "absorption_of_a_small_sphere_in_water_um2_per_um3": {"400 to 700 nm": 17, "700 to 1350 nm": 9.3}, "mean_interband_ε2_from_800_to_2500_nm": 17}, "ground_state": {"method": "r²SCAN", "program": "dft", "energy_above_hull_meV_per_atom": 13, "magnetic_order": "ferromagnetic"}, "notes_on_the_results": {"notes": ["The DFT code found the electrons' ground state again for the spectrum, with its own PAW datasets, at the structure that an earlier build had relaxed. The spectrum's ε₁ includes, at each photon energy, the part from the empty bands above those that are summed, and from the atoms' cores where their datasets allow that.", "The free electrons' plasma energy is 4.63 eV (4.6 across c and 4.7 along c). The mean ε₁ first rises through zero at 1.50 eV, but with an ε₂ of 13 that is too damped to count as a plasmon. The lowest zero that is sharp, or has little loss, is the plasmon at 21.00 eV.", "Up to 8 eV, the mean ε₂ of the transitions between bands has a local peak of 13 at 6.8 eV. It is already over 1 at 0.3 eV, the lowest energy that is looked at, so no onset is given. A clear window, in which it stays under 1 just above the plasmon, is looked for only where the plasmon lies under 5 eV.", "Between 0.5 and 5 eV, a small sphere of it in water absorbs with its most prominent peak at 3.68 eV, where its cross-section for each volume is 32 μm² per μm³ and ε is 1.9 + 6.8i for the polarisation that absorbs most. The sphere's plasmon needs ε₁ near −3.5 and a small ε₂.", "From 1.41 eV to 1.62 eV, ε₁ is negative for one polarisation and positive for another, and that is the widest of several such stretches. But to count as hyperbolic it has to be larger in size than ε₂ in both, and no such range is 0.05 eV wide. Within that stretch it comes nearest at 1.54 eV, where ε is 1.1 + 14i across c and −1.1 + 12i along c."]}, "run_times": {"this_property": ["r²SCAN single point with independent-particle optics (8 atoms, 1,176 k-points, 52 empty bands, k·p interpolation between 588 of the k-points, spin-polarised): 63 s on 16 vCPUs (Intel Xeon)."]}}